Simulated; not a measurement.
{"stack": "amorphous Al₂O₃ between Mo(110) electrodes", "model": "The clean cell has 245 atoms and an area of 112 Å², with sides of 10.3 and 10.9 Å. It repeats the electrode and the oxide with no vacuum, so it's a shorted capacitor with two interfaces, whose outer planes of metal are 18.4 Å apart. The electrode is 5 atomic planes of bcc Mo(110). It has r²SCAN's lattice. The oxide has its exact formula, with no further oxygen for the electrode. So thin a glass lies partly in layers along the electrodes. The learned potential PET-MAD melted the oxide and cooled it over 19 ps to its bulk's density, with springs that kept the electrode whole and the layers from mixing. r²SCAN took the lowest of 3 such stacks, moved oxygen between its faces and its middle to let out a frozen charge, tried 56 local disturbances on it (none of the last round lowered it by over 0.06 eV), and relaxed its atoms and period. It is one model, and a real interface has many structures. A barrier comes from a straight line through the oxide's inner potentials, extended towards the metal, though in a glass they can bend. ", "method": "Plane-wave PAW DFT, with waves that fade out about a cutoff of 510 eV and end at 561, a shifted 2×2×1 k-mesh and 0.2 eV of Gaussian smearing, extrapolated to none. The meta-GGA r²SCAN relaxed all the atoms. The screened hybrid HSE06, the meta-GGA LAK and the GGA PBEsol are single points on its structures. Each functional's last run had a search for lower electronic states, and a free spin unless a note says otherwise. A hybrid gives the oxide the widest gap of these, and is the least suited to the metal. The edges of amorphous Al₂O₃ are the mean highest filled and lowest empty levels of 6 bulk cells of about 110 atoms. They lie in its bands' tails, lack spin–orbit coupling, and in HSE06 scatter by 0.16 and 0.10 eV. Learned potentials quenched those cells, which were picked from more for a low energy and a wide gap, and DFT relaxed them. The edges are lined up by the potential at the oxide's inner atoms, and followed along its slope to 2 Å from the metal's outer plane.", "known_errors": "Against 10 measured barriers for electrons, in stacks with stoichiometric interfaces, HSE06 was 1.34 eV off on average (42% of their size), mostly too low. That failed our check, as it did no better between like cases than predicting no change. Against 8 measured barriers for electrons, in stacks with oxidised interfaces, HSE06 was 0.80 eV off on average (25% of their size), mostly too low. That failed our check, as it did no better between like cases than predicting no change. A defect's shift of the barrier had the measured sign in 9 of 9 cases in HSE06, as a median over sites, though 7 of those medians were under 0.1 eV. No formation energy or size of a shift was checked.", "barriers_from_the_fermi_level_eV": {"interface 1": {"electrons": {"HSE06": 1.88, "LAK": 1.63, "r²SCAN": 1.53, "PBEsol": 1.1}, "holes": {"HSE06": 3.56, "LAK": 2.86, "r²SCAN": 2.84, "PBEsol": 2.52}}, "interface 2": {"electrons": {"HSE06": 1.73, "LAK": 1.45, "r²SCAN": 1.39, "PBEsol": 0.98}, "holes": {"HSE06": 3.71, "LAK": 3.03, "r²SCAN": 2.99, "PBEsol": 2.63}}}, "bader_electrons_gained_by_the_electrode_per_nm2_of_interface": {"HSE06": -2.06, "LAK": -2.28, "r²SCAN": -2.0, "PBEsol": -1.94}, "states_at_the_fermi_level_per_eV_and_oxide_atom_by_distance_from_interface_1": {"HSE06": {"3 Å": 0.071, "5 Å": 0.004, "7 Å": 0.0, "9 Å": 0.0, "12 Å": 0.0, "14 Å": 0.007, "16 Å": 0.068}, "LAK": {"3 Å": 0.084, "5 Å": 0.005, "7 Å": 0.0, "9 Å": 0.0, "12 Å": 0.0, "14 Å": 0.008, "16 Å": 0.08}, "r²SCAN": {"3 Å": 0.089, "5 Å": 0.005, "7 Å": 0.0, "9 Å": 0.0, "12 Å": 0.0, "14 Å": 0.009, "16 Å": 0.083}, "PBEsol": {"3 Å": 0.1, "5 Å": 0.007, "7 Å": 0.0, "9 Å": 0.0, "12 Å": 0.0, "14 Å": 0.012, "16 Å": 0.093}}, "bonds_from_the_electrode_to_the_oxide_in_r²SCAN": {"interface 1": {"Mo–Al": {"per_nm2": 9.8, "mean_angstrom": 2.82}, "Mo–O": {"per_nm2": 15.1, "mean_angstrom": 2.21}}, "interface 2": {"Mo–Al": {"per_nm2": 10.7, "mean_angstrom": 2.89}, "Mo–O": {"per_nm2": 11.6, "mean_angstrom": 2.2}}}, "structure_in_r²SCAN": {"lattice_angstrom": [[10.33, 0.0, 0.0], [-0.961, 10.872, 0.0], [0.282, -0.591, 27.237]], "atoms_angstrom": ["Mo 5.81 7.63 -0.03", "Mo 3.19 8.20 0.01", "Mo 0.59 8.98 -0.09", "Mo 6.10 4.96 0.10", "Mo 3.48 5.58 -0.12", "Mo 0.82 6.14 0.05", "Mo -1.78 6.85 0.06", "Mo 6.28 2.29 -0.07", "Mo 3.64 2.81 0.07", "Mo 1.00 3.40 -0.18", "Mo -1.59 4.19 0.03", "Mo 6.43 -0.32 0.05", "Mo 3.88 0.23 -0.15", "Mo 1.26 0.73 0.03", "Mo -1.39 1.42 0.06", "Mo -1.05 -1.34 -0.01", "Mo 7.03 8.64 2.13", "Mo 4.38 9.33 2.16", "Mo 7.30 5.93 2.21", "Mo 4.63 6.59 2.20", "Mo 2.00 7.22 2.18", "Mo -0.63 7.92 2.20", "Mo 7.52 3.17 2.21", "Mo 4.89 3.88 2.17", "Mo 2.26 4.53 2.18", "Mo -0.35 5.17 2.19", "Mo 7.78 0.49 2.19", "Mo 5.10 1.17 2.19", "Mo 2.49 1.81 2.16", "Mo -0.13 2.50 2.20", "Mo 2.73 -0.91 2.15", "Mo 0.10 -0.23 2.20", "Mo 5.83 7.61 4.41", "Mo 3.20 8.29 4.41", "Mo 0.58 8.94 4.42", "Mo 6.09 4.88 4.42", "Mo 3.45 5.54 4.41", "Mo 0.81 6.22 4.40", "Mo -1.85 6.92 4.38", "Mo 6.33 2.17 4.41", "Mo 3.68 2.83 4.42", "Mo 1.05 3.48 4.39", "Mo -1.59 4.19 4.42", "Mo 6.57 -0.55 4.40", "Mo 3.92 0.13 4.40", "Mo 1.30 0.77 4.43", "Mo -1.36 1.47 4.43", "Mo -1.13 -1.24 4.43", "Mo 7.03 8.64 6.63", "Mo 4.39 9.30 6.65", "Mo 7.27 5.88 6.61", "Mo 4.66 6.62 6.62", "Mo 2.00 7.24 6.65", "Mo -0.62 7.93 6.63", "Mo 7.57 3.19 6.66", "Mo 4.91 3.85 6.69", "Mo 2.26 4.56 6.64", "Mo -0.36 5.18 6.57", "Mo 7.78 0.47 6.67", "Mo 5.15 1.12 6.64", "Mo 2.50 1.83 6.67", "Mo -0.13 2.50 6.65", "Mo 2.73 -0.92 6.67", "Mo 0.09 -0.22 6.64", "Mo 5.79 7.57 8.75", "Mo 3.20 8.14 8.85", "Mo 0.52 8.99 8.79", "Mo 5.99 4.94 8.88", "Mo 3.37 5.46 8.74", "Mo 0.70 6.28 8.93", "Mo -1.80 6.86 8.63", "Mo 6.28 2.10 8.93", "Mo 3.74 2.77 8.82", "Mo 0.98 3.63 8.87", "Mo -1.53 4.24 8.85", "Mo 6.61 -0.48 8.92", "Mo 3.90 0.10 8.82", "Mo 1.36 0.72 8.91", "Mo -1.17 1.46 8.80", "Mo -1.12 -1.26 8.96", "Al 3.52 9.46 16.64", "O 6.92 0.29 20.05", "O 11.35 3.13 15.30", "O 13.04 4.04 10.23", "O 5.90 -3.69 19.75", "O 1.32 7.69 10.42", "O 8.41 11.15 19.20", "Al 5.69 -0.79 21.39", "O 6.00 4.40 17.70", "O 8.11 10.76 12.30", "O 8.27 3.16 18.92", "Al 5.97 10.78 16.13", "O 12.40 1.15 16.29", "O 4.59 2.21 15.15", "O 13.57 2.13 20.69", "O 12.71 5.60 15.37", "Al 5.71 0.33 18.64", "O 8.79 12.62 16.89", "O 6.71 5.29 20.07", "Al 9.52 1.93 18.68", "O 10.90 2.05 21.97", "O 5.84 7.42 24.03", "O 13.79 1.98 11.91", "Al 4.19 2.44 22.25", "O 1.91 6.14 21.68", "O 2.69 -4.67 18.99", "O 8.93 6.15 23.90", "Al -0.91 -8.51 24.97", "O 2.93 3.75 22.58", "O 1.18 1.01 11.03", "Al 2.63 7.73 22.36", "O 14.30 4.62 19.85", "O 6.72 6.89 17.04", "O 6.94 7.25 12.06", "O 0.00 14.54 12.55", "Al 1.16 6.82 15.05", "Al 4.78 5.99 23.96", "Al 8.97 5.90 13.38", "O 3.75 10.30 19.94", "O 4.24 0.28 17.55", "O 9.29 0.95 24.06", "O 4.88 6.91 13.36", "O 0.60 -3.41 21.63", "O 1.37 -0.28 23.43", "Al 11.91 11.23 11.99", "O 4.92 11.92 12.74", "O 1.88 -0.06 20.04", "Al 11.26 10.76 15.08", "Al 11.70 2.71 17.09", "O 8.08 13.77 14.00", "Al 7.39 10.14 20.37", "Al 1.57 1.62 20.52", "O 5.53 4.97 11.20", "O 6.72 1.97 24.71", "Al 11.13 7.04 20.31", "Al 6.86 11.41 11.06", "O 5.89 -2.40 26.03", "Al 0.39 5.74 17.91", "O 4.86 -6.20 24.91", "Al 3.59 8.02 13.84", "Al 3.84 11.06 13.84", "O 3.32 7.14 24.08", "Al 4.77 3.73 14.27", "Al 6.82 5.35 16.14", "O 9.26 3.50 23.80", "O 10.05 10.02 17.60", "O 3.02 10.65 11.02", "Al 6.29 -4.27 11.65", "Al 12.70 3.94 24.28", "O 7.61 6.13 14.53", "O 1.16 5.30 24.45", "O 0.14 -3.55 12.39", "Al 11.91 4.34 14.20", "O 11.64 -2.44 19.19", "Al 9.87 9.07 22.58", "Al 7.13 -5.88 21.92", "Al 0.67 1.32 23.66", "O 5.20 9.53 17.55", "Al 6.44 7.62 20.63", "Al 8.30 7.74 11.04", "O 2.35 8.17 20.59", "O 7.12 -6.14 23.77", "O 8.11 2.04 21.50", "O 1.48 2.49 24.72", "O 12.93 8.68 18.09", "O 7.28 6.63 21.98", "Al 11.18 8.67 17.39", "Al 3.97 2.96 19.27", "O 9.81 3.06 10.28", "O -0.34 -1.04 21.16", "O 9.35 -1.99 23.65", "O -4.78 2.16 19.26", "Al 10.73 -0.92 19.45", "Al 7.91 10.36 14.00", "O 4.60 5.87 22.14", "O 1.84 7.61 13.52", "Al 8.91 10.84 16.61", "O 12.00 9.35 15.87", "O 10.77 7.09 16.66", "Al 2.60 3.47 11.89", "O 7.19 3.71 9.98", "O 4.38 2.18 24.03", "Al 13.55 5.04 21.42", "O 7.34 8.56 19.31", "Al 9.74 4.88 24.91", "Al 5.30 5.55 18.86", "O 14.13 7.87 15.59", "Al 5.57 -2.09 24.20", "O 13.59 4.17 13.40", "O 6.79 1.25 17.30", "O 0.49 9.73 12.17", "Al 0.80 8.02 12.09", "O 3.15 2.91 17.69", "Al 3.92 6.14 16.03", "Al 5.47 3.43 24.86", "O 8.54 4.73 12.15", "O 7.24 -1.69 21.47", "O 9.52 5.95 19.17", "Al 15.31 1.41 11.15", "Al 3.74 1.63 16.57", "O 7.02 13.08 11.91", "O 19.04 -3.44 25.95", "Al 9.56 3.28 15.69", "O 15.33 -1.44 12.95", "O 9.11 4.59 21.35", "O 6.29 3.52 13.38", "Al 6.59 7.39 13.82", "O 11.55 8.31 23.49", "Al 9.34 2.99 22.12", "O 0.13 5.59 14.27", "O 10.43 -0.29 14.91", "O 5.35 -0.43 15.36", "O 4.27 -0.62 24.70", "O 5.40 0.86 22.16", "Al 4.21 -3.67 18.99", "Al 2.19 9.66 19.64", "O 12.36 11.11 13.75", "Al 8.99 6.16 22.16", "Al 8.38 4.77 19.69", "O 4.02 6.20 17.73", "O 6.99 8.95 14.28", "Al 9.47 10.44 11.14", "O 10.53 4.16 17.25", "Al 12.95 -3.85 24.88", "Al 6.72 8.52 17.64", "O 7.75 0.71 14.71", "O -3.62 -0.63 23.99", "Al 6.44 12.96 13.62", "O 8.47 -0.72 26.00", "O 15.19 -1.90 22.50", "O 4.37 7.76 10.75", "Al 4.44 9.52 11.18", "O 0.85 2.35 19.08", "Al 6.98 2.97 17.64", "O 7.90 3.84 16.25", "Al 5.49 0.72 24.08", "O 5.17 5.10 15.35", "Al 9.58 3.22 12.17", "Al 2.47 -1.05 24.71", "Al 7.48 10.28 24.25", "O 5.64 3.31 21.63", "O 7.46 9.90 16.71", "Al 5.97 14.86 11.74", "Al 7.59 7.32 24.15", "Al 6.51 1.88 20.89"]}, "run_times": ["relaxation with r²SCAN (245 atoms): 64 s on 16 vCPUs (AMD EPYC).", "single point with r²SCAN (245 atoms): 542 s on 16 vCPUs (AMD EPYC).", "single point with HSE06 (245 atoms): 140 s on one H200.", "single point with LAK (245 atoms): 856 s on 16 vCPUs (AMD EPYC).", "single point with PBEsol (245 atoms): 399 s on 16 vCPUs (AMD EPYC)."]}